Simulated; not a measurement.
{"formula": "Ti", "space_group": "P6_3/mmc", "property": "the elastic constants, and the bulk, shear and Young's moduli", "method": {"name": "small strains, starting from the crystal as relaxed in BLYP", "program": "our DFT code", "run_in": "BLYP", "as_run": ["Our DFT code strained the relaxed crystal, in BLYP."], "in_general": "The cell is strained slightly along each independent direction, its atoms are relaxed, and the elastic constants are read from the stresses, in the ground state's own method and magnetic order. The moduli are Hill's means for a dense polycrystal at 0 K. They say how a perfect crystal gives at first, and nothing of when it yields or breaks. Our DFT code, VASP or ABINIT gives the forces and stresses, and our own scripts fit the constants to them. Outside our DFT code they also relax the atoms, and they correct VASP's stress for its cutoff."}, "notes": ["Our DFT code strained the relaxed crystal, in BLYP."], "values": {"bulk_modulus_in_GPa": 106, "shear_modulus_in_GPa": 42, "Young's_modulus_in_GPa": 112}, "structure": {"cell": {"a": 2.962, "c": 4.682}, "sites": [["Ti", "2c", "1/3", "2/3", 0.25]], "relaxed_in": "BLYP", "starting_structure": "a measured one from the Crystallography Open Database"}, "notes_on_the_results": {"notes": ["Elastic constants in GPa (atoms relaxed under strains of about 2%, x along a and y in the plane of a and b): C₁₁ = 164, C₁₂ = 74.5, C₁₃ = 75.5, C₃₃ = 172, C₄₄ = 37.9.", "A polycrystal, by Hill's mean: bulk modulus 106 GPa, shear modulus 42.3 GPa, Young's modulus 112 GPa, Poisson's ratio 0.32."]}, "run_times": {"this_calculation": ["Our DFT code, BLYP relaxation in a fixed cell for the elastic constants, 2 runs (2 atoms, 14,112 k-points, 1 step): 4 s each on 4 vCPUs (AMD EPYC).", "Our DFT code, BLYP relaxation in a fixed cell for the elastic constants, 2 runs (2 atoms, 14,112 k-points, 3 steps): 17 to 21 s each on 16 vCPUs.", "Together these used 11 vCPU-minutes."]}}